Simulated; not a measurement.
{"formula": "NbFe4Ni", "space_group": "F-43m", "property": "plasma frequency and Fermi velocity", "method": {"name": "r²SCAN", "program": "The DFT code and BoltzTraP2 26.3.1", "known_error": "In our tests on 28 metals, its plasma frequencies missed the measured ones by 13% in the median and were mostly too high, most of all in the magnets Fe and FeSn, at 1.7 and 2.6 times the measured."}, "notes": ["BoltzTraP2 interpolated the bands from 220 irreducible k-points. The sums over the Fermi surface are at 300 K, without spin–orbit coupling. The plasma frequency is Drude's, unscreened. All electrons are taken to have one mean free path λ, which isn't calculated. Correlations that make electrons heavier are left out.", "These are the figures of the magnetic order that is given, and can change much with that order.", "The remaining notes are on the crystal's structure and ground state.", "r²SCAN puts the magnetic metals Cr, Fe and Co too low in energy beside many of their compounds, so one that has been made can seem unstable, most of all where that element is among its competing phases.", "r²SCAN can give a metal moments that are too large, or that the real one lacks, and can choose the wrong order."], "structure": {"cell": {"a": 6.713}, "sites": [["Nb", "4a", 0, 0, 0], ["Fe", "16e", 0.6254, 0.6254, 0.6254], ["Ni", "4c", 0.25, 0.25, 0.25]], "relaxed_in": "r²SCAN", "starting_structure": "a calculated one from the Alexandria database"}, "values": {"plasma_frequency_eV": 2.79, "rms_fermi_velocity_1e5_m_per_s": 2.79, "resistivity_times_mean_free_path_1e-16_ohm_m2": 22.6, "spin_polarisation_of_current_percent": 43}, "ground_state": {"method": "r²SCAN", "program": "dft", "energy_above_hull_meV_per_atom": 123, "magnetic_order": "ferrimagnetic"}, "notes_on_the_results": {"notes": ["The mean plasma frequency is 2.36 eV for the majority spin and 1.49 eV for the minority spin, which add in squares. In these sums the two spins have 0.19 and 0.30 states per eV and atom, with root-mean-square velocities of 3.80 and 1.90 × 10⁵ m/s. With one relaxation time, the current's spin polarisation is 43%, in favour of the majority spin."]}, "run_times": {"this_property": ["r²SCAN single point with band energies, 2 runs (6 atoms, 11×11×11 k-mesh, spin-polarised): 22 s (bands at 45 k-points) and 25 s (bands at 104 k-points) on 4 vCPUs (AMD EPYC).", "r²SCAN single point with band energies, 3 runs (6 atoms, 11×11×11 k-mesh, spin-polarised): from 14 s (bands at 220 k-points) to 22 s (bands at 320 k-points) on 16 vCPUs (AMD EPYC), summing to 57 s.", "BoltzTraP2, band interpolation and Boltzmann transport, 3 runs (6 atoms, 13 bands): from 8 s (45 irreducible k-points) to 11 s (104 irreducible k-points) on 4 vCPUs (AMD EPYC), summing to 29 s.", "Together these used 20 vCPU-minutes."]}}